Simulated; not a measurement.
{"formula": "W6Mo5Mn", "space_group": "P-1", "property": "Bader charges", "method": {"name": "r²SCAN, with Bader's analysis of the density", "program": "our DFT code", "known_error": "In our tests on over 100 crystals, our DFT code's and VASP's mean charges of an element differed by 0.01 e in the median, and by about 0.3 e at most, in perchlorates, where our DFT code's match a calculation with all the electrons."}, "notes": ["A Bader charge is not an oxidation state: in a salt it's usually smaller, and in an alloy it also counts how the atoms share the space.", "Our own script averages the atoms' charges, and gives any maximum of the density on a bond between two like atoms of a non-metal or metalloid to those atoms.", "Electrons between the atoms, as in an electride, count as an atom's unless the density has a maximum there.", "The values leave out spin–orbit coupling.", "The remaining notes are on the crystal's structure and ground state.", "r²SCAN can give a metal moments that are too large, or that the real one lacks, and can choose the wrong order."], "structure": {"cell": {"a": 5.224, "b": 5.452, "c": 6.859, "alpha": 82.49, "beta": 78.03, "gamma": 79.94}, "sites": [["W", "2i", 0.1637, 0.0872, 0.3302], ["W", "2i", 0.1667, 0.5834, 0.334], ["W", "2i", 0.4947, 0.7481, 0.9998], ["Mo", "1a", 0, 0, 0], ["Mo", "2i", 0.3305, 0.1693, 0.6694], ["Mo", "2i", 0.3344, 0.6683, 0.6653], ["Mn", "1c", 0, 0.5, 0]], "relaxed_in": "r²SCAN", "starting_structure": "a calculated one from the Alexandria database"}, "values": {"mean_charges_e": {"W": -0.12, "Mo": 0.08, "Mn": 0.31}, "mean_basin_volumes_Å3": {"W": 16.6, "Mo": 15.2, "Mn": 11.7}}, "ground_state": {"method": "r²SCAN", "program": "our DFT code", "energy_above_hull_meV_per_atom": 48, "magnetic_order": "antiferromagnetic"}, "run_times": {"this_property": ["Our DFT code, r²SCAN single point with Bader charges (24 atoms, 270 k-points, spin-polarised): 3.1 min on 16 vCPUs (AMD EPYC)."]}}